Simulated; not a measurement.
{"formula": "Ba2SrSb2", "space_group": "P-3m1", "property": "spin–orbit splittings at the band edges", "method": {"name": "r²SCAN with spin–orbit coupling", "program": "dft", "known_error": "In our tests on 11 semiconductors with no atom heavier than tellurium, r²SCAN's split-off energies were typically 5% under the measured ones (in Carrier and Wei, arXiv:cond-mat/0403409), while its gaps are usually too narrow, and its spin splittings have had only one test against measurement (Sakano et al., arXiv:1205.3005)."}, "notes": ["The bands, and so the gap, were made self-consistent with spin–orbit coupling, with no atom moved.", "The crystal has an inversion, which with time reversal keeps every level twofold, so no band's spins are split."], "caution": "The crystal's structure or ground state is in some doubt; see the notes after the results.", "values": {"r²SCAN_gap_without_the_coupling_eV": 0.53, "r²SCAN_gap_with_the_coupling_eV": 0.51, "valence_top_at": "Γ", "conduction_bottom_at": "K", "valence_spin_splitting_meV": 0, "valence_spin_splitting_coefficient_α_eV_Å": 0, "conduction_spin_splitting_meV": 0, "conduction_spin_splitting_coefficient_α_eV_Å": 0}, "structure": {"cell": {"a": 5.769, "c": 7.328}, "sites": [["Ba", "2d", "1/3", "2/3", 0.3037], ["Sr", "1a", 0, 0, 0], ["Sb", "2d", "1/3", "2/3", 0.796]], "relaxed_in": "r²SCAN+rVV10", "starting_structure": "a guess, made by putting other elements into another crystal's structure, and relaxing or resizing it with learned potentials"}, "ground_state": {"method": "r²SCAN+rVV10", "program": "dft", "energy_above_hull_meV_per_atom": 55, "magnetic_order": "none"}, "notes_on_the_results": {"notes": ["Without the coupling, neither edge is a threefold level that lies clear of the other bands, so no split-off energy is given.", "The remaining notes are on the crystal's structure and ground state.", "In r²SCAN+rVV10, a gap as narrow as this crystal's is often half the real one, or less."]}, "run_times": {"this_property": ["r²SCAN single point, 2 runs (5 atoms): 5 s (4×4×4 k-mesh) and 8 s (240 k-points) on 4 vCPUs (AMD EPYC).", "r²SCAN single point with band energies, 3 runs (5 atoms, 144 k-points): from 7 s (bands at 17 k-points) to 12 s (bands at 105 k-points) on 4 vCPUs (AMD EPYC), summing to 26 s.", "r²SCAN+SOC single point with band energies (5 atoms, 100 k-points, with a search for the band edges over many further k-points): 6 s on 16 vCPUs (AMD EPYC).", "Together these used 4.2 vCPU-minutes."]}}